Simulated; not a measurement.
{"property": "migration barrier, by several methods", "host": "La2O3", "host_structure": "hexagonal", "defect": "interstitial Zn", "charge": 2, "unpaired_electrons": 0, "definition": "The highest point of the lowest path that was found on which the guest can travel without end in at least one direction, counted from the defect's lowest form (a form is a relaxed local minimum), at a fixed charge and spin. As for diffusion in equilibrium, the path needn't pass through that form, though a guest that starts there has to get out of it first. The guest may take a host atom's site while that atom stays beside it (within 3.3 Å for the lowest form, unless the path has a lower one, and about 4.7 Å on the way, or 0.3 Å more in the larger cell). It leaves out the energy to form the defect, and any trapping at others. That path is r²SCAN's, for travel within the (0 0 1) plane. A rough first look in r²SCAN tried the charges +2 and 0. This one was taken as the lowest of those over part of the gap. It needn't be the stable one at a given Fermi level.", "in_every_method": "The structures are r²SCAN's, in fixed supercells on the host's r²SCAN lattice, and the other methods' values are at those. A method shares the doubts of those that it builds on. There is no zero-point, thermal or spin–orbit term, and the two functionals have no added dispersion term. The values are for supercells with no spin polarisation, and a state with opposite moments on two parts of the defect can be lower. A charged cell has a uniform background, and no correction, which would nearly cancel in a barrier.", "check_against_measurements": "The only measured barriers of interstitials in oxides were of H, Li and He in TiO₂, SnO₂ and In₂O₃. The methods agreed far better with each other than with those. The search can miss a lower form or path, which no later method would mend, and a measured barrier can include trapping or be along a harder direction.", "methods": [{"method": "r²SCAN", "program": "dft", "how": "Plane-wave PAW DFT, on the host's r²SCAN lattice, with the supercell fixed and all atoms free. Forms were relaxed from many starts and joined by climbing-image elastic bands, in r²SCAN at 420 eV, in 90 sites with one mean-value k-point. The search then went on from its low forms and hops in 240 sites with the Γ point. In all it took 109 relaxations and 70 bands in r²SCAN. r²SCAN's barrier is from single points on the deciding structures, at 520 eV with one mean-value k-point. Those runs were made earlier, and aren't among the times below.", "known_error": "It missed 5 measured barriers in oxides by 0.42 eV on average (at worst 1.16 too low).", "doubts": ["Some of these results are doubtful; see the notes after them."], "barrier_eV": 0.3, "notes_on_the_results": {"doubts": ["The lowest form's or the saddle's largest moves, in the smaller cell and then in HSE06, add up to over 0.8 Å, so HSE06's value is less sure. That was in the earlier runs, in which HSE06 also relaxed the structures."]}}, {"method": "HSE06", "program": "dft", "how": "r²SCAN's value, plus the change from r²SCAN to HSE06 in self-consistent single points, in 90 sites at 520 eV with one mean-value k-point.", "known_error": "It missed 5 measured barriers in oxides by 0.44 eV on average (at worst 1.17 too low).", "barrier_eV": 0.27}, {"method": "RPA+ on r²SCAN's orbitals", "program": "dft", "how": "r²SCAN's value, plus the change from r²SCAN to exact exchange with random-phase correlation and a local short-range correction, evaluated once on r²SCAN's orbitals. That is for the whole cell of 90 sites at 500 eV, without the cores' correlation, at the one k-point (½, ½, 0).", "known_error": "It missed 5 measured barriers in oxides by 0.47 eV on average (at worst 1.16 too low). Another k-point moved its change by up to 0.24 eV in a test with a small gap, and by 0.03 or less in four others.", "barrier_eV": 0.33, "each_run_with_its_scf": ["35.2 minutes on 32 vCPUs, with 27 GiB", "33.8 minutes on 32 vCPUs, with 27 GiB"]}, {"method": "RPA+ on HSE06's orbitals", "program": "dft", "how": "HSE06's value, plus the change from HSE06 to exact exchange with random-phase correlation and a local short-range correction, evaluated once on HSE06's orbitals. That is for the whole cell of 90 sites at 500 eV, without the cores' correlation, at the one k-point (½, ½, 0).", "known_error": "It missed 5 measured barriers in oxides by 0.47 eV on average (at worst 1.16 too low). Other k-points moved its change by up to 0.05 eV in five hops in Si and Ge.", "barrier_eV": 0.34, "each_run_with_its_scf": ["40.4 minutes on 32 vCPUs, with 43 GiB", "43.3 minutes on 32 vCPUs, with 43 GiB"]}, {"method": "CCSD(T) embedded in RPA+", "program": "dft", "how": "The value in RPA+ on HSE06's orbitals, plus the change when coupled cluster with singles, doubles and perturbative triples replaces it for 58 electrons on and around 1 Zn, 5 O and 1 La, in the same cell and at the same k-point. It keeps about 8 to 11 virtual natural orbitals for each occupied one, with an MP2 correction for more. The rest of the crystal stays in RPA+.", "known_error": "It missed 5 measured barriers in oxides by 0.46 eV on average (at worst 1.13 too low). A larger region or more virtual orbitals moved it by up to 0.03 eV in five simple closed-shell hops.", "barrier_eV": 0.33, "each_run_with_its_scf_and_rpa": ["93.1 minutes on 32 vCPUs, with 43 GiB", "92.0 minutes on 32 vCPUs, with 43 GiB"]}], "warnings_in_those_runs": {"correlation_precision": "With these settings, the correlated method runs partly below double precision."}, "structures": {"about": "r²SCAN's places in the smaller cell, in Å, of the atoms near the change, at the minimum and then at the saddle, where like atoms are paired by nearness. The saddle needn't lie beside the minimum, so the arrows needn't show a single hop, and an atom's periodic image may be nearer to the guest than the place that is shown. A star marks CCSD(T)'s region.", "unit_cell_ang": [[3.936, 0.0, 0.0], [-1.968, 3.408, 0.0], [0.0, 0.0, 6.124]], "supercell_ang": [[-5.904, 10.225, 0.0], [-5.904, -10.225, 0.0], [0.0, 6.817, 12.248]], "atoms": ["Zn* 0.00 0.00 0.00 → -0.72 -0.81 0.11", "O* -1.21 -0.91 1.27 → -1.18 -1.08 1.87", "O* 0.48 -1.81 -0.76 → 0.36 -2.08 -0.74", "O* -1.21 0.91 -1.26 → -1.28 0.76 -0.74", "O* 0.49 1.82 0.76 → 0.60 2.28 0.92", "La* -1.45 -1.27 -2.11 → -1.41 -1.21 -2.42", "O* -3.16 -2.24 -0.90 → -2.93 -2.09 -0.79", "La -1.45 1.28 2.11 → -1.33 1.39 1.88", "La 0.75 -2.31 1.71 → 0.88 -2.44 1.88", "La 0.74 2.32 -1.72 → 0.64 2.21 -1.51", "O 2.66 -1.15 0.91 → 2.61 -1.21 0.92", "O 2.66 1.15 -0.91 → 2.61 1.11 -0.88", "La 2.68 -1.11 -1.57 → 2.57 -1.14 -1.51", "La 2.68 1.12 1.57 → 2.65 1.13 1.57"]}, "run_times": ["r²SCAN single point, in the DFT code, 2 runs (91 atoms): 19 to 21 s each on 16 vCPUs (AMD EPYC).", "HSE06 single point, in the DFT code, 2 runs (91 atoms): 82 to 89 s each on 16 vCPUs (AMD EPYC).", "RPA+ single point on r²SCAN's orbitals, in the DFT code, 2 runs (91 atoms): 2,030 to 2,113 s each on 32 vCPUs (AMD EPYC).", "RPA+ single point on HSE06's orbitals, in the DFT code, 2 runs (91 atoms): 2,426 to 2,600 s each on 32 vCPUs (AMD EPYC).", "CCSD(T) within RPA+ single point on HSE06's orbitals, in the DFT code, 2 runs (91 atoms): 5,523 to 5,588 s each on 32 vCPUs (AMD EPYC)."]}